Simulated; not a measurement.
{"formula": "C26H10F2N4S2", "space_group": "P-1", "property": "electric field gradients and quadrupole couplings", "method": {"name": "r²SCAN+rVV10", "program": "dft", "known_error": "In our tests on 74 crystals, 83 quadrupole couplings of various elements lay typically 10% from the measured ones, and within 25% four times in five, though small ones can be far off."}, "notes": ["The gradients are for atoms at rest. Vzz is the tensor's principal value of largest size. A coupling is the size of eQVzz/h, for the isotope's tabulated quadrupole moment Q (Stone, IAEA, INDC(NDS)-0833, 2021). A site's number counts its element's sites in the structure's order.", "Our tests had no ²H, and no ¹⁴N in a molecule. Where water or a CH₃, NH₃ or NH₄ group turns, a measured coupling is an average, and can be far smaller."], "caution": "Some of these results are doubtful; see the notes after them.", "structure": {"cell": {"a": 6.921, "b": 7.755, "c": 9.042, "alpha": 80.58, "beta": 89.48, "gamma": 86.77}, "sites": [["C", "2i", 0.0047, 0.4483, 0.3568], ["C", "2i", 0.0482, 0.6631, 0.5204], ["C", "2i", 0.0567, 0.6202, 0.3718], ["C", "2i", 0.1137, 0.7386, 0.2483], ["C", "2i", 0.13, 0.6905, 0.1039], ["C", "2i", 0.1612, 0.913, 0.2524], ["C", "2i", 0.3065, 0.0301, 0.7415], ["C", "2i", 0.3174, 0.1003, 0.8744], ["C", "2i", 0.3531, 0.1273, 0.6054], ["C", "2i", 0.3741, 0.269, 0.8745], ["C", "2i", 0.416, 0.2967, 0.6021], ["C", "2i", 0.4241, 0.3669, 0.7379], ["C", "2i", 0.4749, 0.4214, 0.4799], ["H", "2i", 0.0051, 0.4065, 0.248], ["H", "2i", 0.2584, 0.8989, 0.7473], ["H", "2i", 0.2797, 0.0221, 0.9798], ["H", "2i", 0.3409, 0.0758, 0.5015], ["H", "2i", 0.3779, 0.3223, 0.9779], ["N", "2i", 0.1488, 0.6558, 0.9845], ["N", "2i", 0.2016, 0.0573, 0.2448], ["S", "2i", 0.5003, 0.4192, 0.2894], ["F", "2i", 0.0985, 0.8226, 0.5358]], "relaxed_in": "r²SCAN+rVV10", "starting_structure": "a measured one from the Crystallography Open Database"}, "values": {"sites": {"C1": {"Vzz_1e21_V_per_m2": 2.15, "asymmetry": 0.6}, "C2": {"Vzz_1e21_V_per_m2": -3.93, "asymmetry": 0.86}, "C3": {"Vzz_1e21_V_per_m2": 2.74, "asymmetry": 0.21}, "C4": {"Vzz_1e21_V_per_m2": 1.21, "asymmetry": 0.08}, "C5": {"Vzz_1e21_V_per_m2": -3.13, "asymmetry": 0.02}, "C6": {"Vzz_1e21_V_per_m2": -3.06, "asymmetry": 0.07}, "C7": {"Vzz_1e21_V_per_m2": 3.17, "asymmetry": 0.1}, "C8": {"Vzz_1e21_V_per_m2": 3.29, "asymmetry": 0.06}, "C9": {"Vzz_1e21_V_per_m2": 2.75, "asymmetry": 0.33}, "C10": {"Vzz_1e21_V_per_m2": 2.66, "asymmetry": 0.29}, "C11": {"Vzz_1e21_V_per_m2": 1.93, "asymmetry": 0.63}, "C12": {"Vzz_1e21_V_per_m2": -2.61, "asymmetry": 0.09}, "C13": {"Vzz_1e21_V_per_m2": -1.97, "asymmetry": 0.13}, "H1": {"Vzz_1e21_V_per_m2": 2.71, "asymmetry": 0.1, "isotope": "2H", "quadrupole_coupling_size_MHz": 0.187, "highest_NQR_line_MHz": 0.145}, "H2": {"Vzz_1e21_V_per_m2": 2.87, "asymmetry": 0.06, "isotope": "2H", "quadrupole_coupling_size_MHz": 0.198, "highest_NQR_line_MHz": 0.151}, "H3": {"Vzz_1e21_V_per_m2": 2.93, "asymmetry": 0.05, "isotope": "2H", "quadrupole_coupling_size_MHz": 0.202, "highest_NQR_line_MHz": 0.154}, "H4": {"Vzz_1e21_V_per_m2": 2.81, "asymmetry": 0.07, "isotope": "2H", "quadrupole_coupling_size_MHz": 0.194, "highest_NQR_line_MHz": 0.149}, "H5": {"Vzz_1e21_V_per_m2": 2.87, "asymmetry": 0.07, "isotope": "2H", "quadrupole_coupling_size_MHz": 0.198, "highest_NQR_line_MHz": 0.152}, "N1": {"Vzz_1e21_V_per_m2": -8.13, "asymmetry": 0.24, "Vzz_axis": "towards a neighbouring C", "isotope": "14N", "quadrupole_coupling_size_MHz": 4.02, "highest_NQR_line_MHz": 3.25}, "N2": {"Vzz_1e21_V_per_m2": -8.06, "asymmetry": 0.13, "Vzz_axis": "towards a neighbouring C", "isotope": "14N", "quadrupole_coupling_size_MHz": 3.98, "highest_NQR_line_MHz": 3.12}, "S": {"Vzz_1e21_V_per_m2": 18.8, "asymmetry": 0.94, "isotope": "33S", "quadrupole_coupling_size_MHz": 31.5, "highest_NQR_line_MHz": 17.9}, "F": {"Vzz_1e21_V_per_m2": 27.5, "asymmetry": 0.21}}}, "ground_state": {"method": "r²SCAN+rVV10", "program": "dft", "energy_above_hull_meV_per_atom": 371, "magnetic_order": "none"}, "notes_on_the_results": {"notes": ["By Löwdin's projections, N1's p orbital along the axis of Vzz holds 1.49 electrons, and the two across it 1.09 each on average; N2's p orbital along the axis of Vzz holds 1.49 electrons, and the two across it 1.09 each on average. These counts move charge from anions to cations, so they compare only between sites with like neighbours, and to about 0.03 electron. In our tests such counts followed large changes of a gradient, but not always those of about 10%.", "Where the asymmetry is near 1, Vzz's sign and axis say little.", "The remaining notes are on the crystal's structure and ground state.", "Its volume ends 7% smaller than in the measured structure from which it began. The calculation leaves out thermal and zero-point expansion.", "In our tests on crystals of molecules, so narrow a gap in r²SCAN+rVV10 was typically 25 to 40% narrower than HSE06's, which may itself be too narrow."]}, "run_times": {"this_property": ["r²SCAN+rVV10 single point with electric field gradients (44 atoms, 90 k-points): 12 s on 16 vCPUs (AMD EPYC).", "r²SCAN+rVV10 single point (44 atoms, 90 k-points): 34 s on 16 vCPUs (AMD EPYC).", "Together these used 12 vCPU-minutes."]}}